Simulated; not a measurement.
{"formula": "AgSBr3", "space_group": "P-1", "property": "relaxed structure and formation energy", "method": {"name": "r²SCAN+rVV10", "program": "dft", "known_error": "On layered crystals in our tests, it missed measured formation enthalpies by 0.08 eV per atom and volumes by 1.9% on average. Its competing phases and elements may have used any of our builds. Put on one zero, their energies agreed within 0.13 meV per atom in nine of ten, but about one magnetic run in fifty ended in another state."}, "notes": ["DFT took every step of the relaxation. No distortion of lower symmetry was looked for, except any that an order of spins or orbitals brings, so the crystal may be unstable against one.", "The hull is built from a list of measured and predicted phases of these elements, in the same method. Most of those were relaxed by a learned potential and then loosely by DFT, which in a few left the potential's cell as it was.", "In our tests the cohesive energies of 22 transition metals missed by 0.4 eV per atom on average, and a compound carries its elements' errors in proportion.", "The states at the Fermi level are averaged over about 0.1 eV.", "A label such as Br1 counts that element's sites, in the structure's order.", "The formation energy is relative to fcc Ag, orthorhombic S₈ and solid Br₂.", "Our list of phases has no other structure of this formula, so none was compared.", "Without a U, r²SCAN+rVV10 can turn an insulating oxide or halide with moments into a metal.", "r²SCAN+rVV10 can give a metal moments that are too large, or that the real one lacks, and can choose the wrong order."], "caution": "Some of these results are doubtful; see the notes after them.", "values": {"formation_energy_eV_per_atom": -0.163, "energy_above_hull_meV_per_atom": 48, "cohesive_energy_eV_per_atom": 2.3, "band_gap_eV": 0.0, "states_at_fermi_level_per_eV_per_atom": 0.28, "unenhanced_sommerfeld_coefficient_mJ_per_K2_per_mol_of_atoms": 0.66, "density_g_per_cm3": 4.58, "volume_Å3_per_atom": 27.5, "magnetic_order": "ferromagnetic", "kind_of_order_is_decided_in_this_method": false, "net_moment_μB_per_formula_unit": 0.32, "dimensions_of_bonding": 2, "is_polar": false, "nearest_neighbours_Å": {"S–S": 2.01, "S–Br": 2.25, "Ag–Br": 2.59}, "neighbours": {"Ag": "6 Br at 2.59 to 3.13 Å [AgBr₆ octahedron, uneven bonds, angles 84 to 96°]", "S": "1 S at 2.01 Å and 1 Br at 2.25 Å (S–S–Br 100°)", "Br1": "4 Ag (3 at 2.64 to 2.74 and 1 at 3.13 Å)", "Br2": "1 S at 2.25 Å and 1 Br at 2.86 Å (S–Br–Br 173°)", "Br3": "2 Ag at 2.59 and 3.00 Å and 1 Br at 2.86 Å"}, "shortest_distances_of_other_pairs_Å": {"Ag–Ag": 3.88}, "lowest_mixture_of_other_formulas": [{"formula": "Ag3Br4", "space_group": "C2/m", "share_of_atoms": 0.467, "formation_energy_eV_per_atom": -0.397, "structure_is_by_analogy": true}, {"formula": "S2Br2", "space_group": "Aea2", "share_of_atoms": 0.311, "formation_energy_eV_per_atom": -0.05, "structure_is_from": "the Materials Project"}, {"formula": "SBr4", "space_group": "Ama2", "share_of_atoms": 0.222, "formation_energy_eV_per_atom": -0.045, "structure_is_by_analogy": true}], "energy_above_that_mixture_meV_per_atom": 48}, "structure": {"cell": {"a": 3.998, "b": 5.438, "c": 12.707, "alpha": 93.06, "beta": 92.5, "gamma": 93.59}, "sites": [["Ag", "2i", 0.2017, 0.2413, 0.4105], ["S", "2i", 0.1142, 0.4419, 0.0652], ["Br", "2i", 0.1852, 0.7439, 0.4267], ["Br", "2i", 0.3153, 0.8063, 0.1415], ["Br", "2i", 0.3904, 0.7618, 0.7425]], "relaxed_in": "r²SCAN+rVV10", "before_relaxation": {"source": "a calculated one from the Alexandria database", "space_group": "P-1", "cell": {"a": 4.295, "b": 5.54, "c": 13.538, "alpha": 95.52, "beta": 94.13, "gamma": 92.68}, "sites": [["Ag", "2i", 0.1704, 0.2321, 0.4099], ["S", "2i", 0.0936, 0.4447, 0.0633], ["Br", "2i", 0.156, 0.738, 0.4332], ["Br", "2i", 0.2871, 0.8028, 0.149], ["Br", "2i", 0.4584, 0.7846, 0.7329]]}}, "notes_on_the_results": {"notes": ["Through its 6 Br, Ag shares edges with 6 Ag, and corners with 2 Ag (Ag–Br–Ag 171°). That count leaves out S.", "The strongest bonds, judged by their lengths, form layers and separate S₂Br₂ groups, and the shortest contact between those is Br–Br at 2.86 Å.", "Started from a learned potential's guess instead, DFT relaxes the crystal into another form, which isn't clearly lower.", "The magnetic order is undecided, since the lowest states are too close to rank with confidence.", "Its electrons could fill whole bands, but these overlap the next by at least 0.72 eV."]}, "run_times": {"relaxation_and_ground_state": ["The learned potential PET-MAD, first guess at the structure, which DFT may not use (10 atoms): 25 s on 4 vCPUs (AMD EPYC).", "r²SCAN+rVV10 single point, 38 runs: from 5 s (10 atoms, 32 k-points, spin-polarised) to 75 s (40 atoms, 21 k-points, spin-polarised, light settings) on 16 vCPUs, summing to 9.2 min.", "r²SCAN+rVV10 single point (10 atoms, 72 k-points, light settings): 12 s on 4 vCPUs (Intel Xeon).", "r²SCAN+rVV10 relaxation, 7 runs: from 6 s (10 atoms, 60 k-points, spin-polarised, 2 steps) to 67 s (10 atoms, 352 k-points, spin-polarised, 2 steps) on 16 vCPUs, summing to 4.7 min.", "r²SCAN+rVV10 single point with band energies, 5 runs (10 atoms, 352 k-points, spin-polarised): from 29 s (bands at 75 k-points) to 67 s (bands at 115 k-points) on 16 vCPUs, summing to 4.0 min.", "Together these used 4.8 vCPU-hours."]}}